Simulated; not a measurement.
{"formula": "CaMnF6", "space_group": "C2/m", "property": "relaxed structure and formation energy", "method": {"name": "r²SCAN+U (U = 1.7 eV on Mn)", "program": "dft", "known_error": "On oxides and halides with a U in our tests, it missed measured formation enthalpies by 0.03 eV per atom and volumes by 1% on average. Its competing phases and elements may have used any of our builds. Put on one zero, their energies agreed within 0.13 meV per atom in nine of ten, but about one magnetic run in fifty ended in another state."}, "notes": ["The hull is built from a list of measured and predicted phases of these elements, in the same method. Most of those were relaxed by a learned potential and then loosely by DFT, which in a few left the potential's cell as it was.", "The energies of the metals with a U, and of O₂, F₂ and Cl₂, each have a shift that is fitted to measured formation enthalpies.", "In our tests on fluorides of Cr and Co, the method favoured the metal's higher valence by about 0.2 eV per metal atom, which bears on the energy above the hull.", "A label such as F1 counts that element's sites, in the structure's order.", "The formation energy is relative to fcc Ca, Mn's fitted energy and F₂'s fitted energy.", "Its gap is called direct or indirect in the zone of the magnetic cell, which is twice as large as the crystal's primitive cell and folds its bands.", "In our tests on five chlorides and bromides, the gap in r²SCAN with a U was up to 1.5 eV too narrow. We have tested no fluoride, whose gap may be several eV too narrow.", "r²SCAN+U can choose the wrong magnetic order, or give one to a crystal that really has none."], "caution": "Some of these results are doubtful; see the notes after them.", "values": {"formation_energy_eV_per_atom": -3.208, "energy_above_hull_meV_per_atom": 6, "band_gap_eV": 3.92, "gap_is_direct": false, "least_direct_gap_eV": 3.94, "density_g_per_cm3": 2.86, "volume_Å3_per_atom": 15.16, "magnetic_order": "antiferromagnetic", "kind_of_order_is_decided_in_this_method": false, "net_moment_μB_per_formula_unit": 0.0, "dimensions_of_bonding": 3, "is_polar": false, "nearest_neighbours_Å": {"Mn–F": 1.81, "Ca–F": 2.25}, "neighbours": {"Ca": "6 F (4 at 2.25 and 2 at 2.26 Å) [CaF₆ octahedron]", "Mn": "6 F at 1.81 Å [MnF₆ octahedron]", "F1": "1 Mn at 1.81 Å and 1 Ca at 2.26 Å", "F2": "1 Mn at 1.81 Å and 1 Ca at 2.25 Å"}, "shortest_distances_of_other_pairs_Å": {"Ca–Mn": 3.87}, "lowest_mixture_of_other_formulas": [{"formula": "CaMn2F10", "space_group": "Pban", "share_of_atoms": 0.812, "formation_energy_eV_per_atom": -2.925, "structure_is_by_analogy": true}, {"formula": "CaF2", "space_group": "Fm-3m", "share_of_atoms": 0.188, "formation_energy_eV_per_atom": -4.259, "structure_is_from": "the Materials Project"}], "energy_above_that_mixture_meV_per_atom": -33}, "measured": ["Measured on CaMnF6 (LiSbF6 type, R-3): density 3.07 g/cm³ (powder, X-ray density)."], "structure": {"cell": {"a": 9.417, "b": 5.731, "c": 5.469, "beta": 124.72}, "sites": [["Ca", "2a", 0, 0, 0], ["Mn", "2d", 0, 0.5, 0.5], ["F", "4i", 0.2798, 0, 0.3948], ["F", "8j", 0.0558, 0.2771, 0.7746]], "relaxed_in": "r²SCAN+U (U = 1.7 eV on Mn)", "before_relaxation": {"source": "a calculated one from the Alexandria database", "space_group": "C2/m", "cell": {"a": 7.887, "b": 6.064, "c": 5.212, "beta": 115.91}, "sites": [["Ca", "2a", 0, 0, 0], ["Mn", "2d", 0, 0.5, 0.5], ["F", "4i", 0.2556, 0, 0.4547], ["F", "8j", 0.0702, 0.287, 0.7794]]}}, "notes_on_the_results": {"notes": ["DFT reaches this structure both by itself and after a learned potential has taken the relaxation's first steps. No distortion of lower symmetry was looked for, except any that an order of spins or orbitals brings, so the crystal may be unstable against one.", "The lowest orders that were compared lie within 1 meV per magnetic atom of each other, so in this method the crystal would order only below about 10 K, if at all, unless other pairs of spins couple more strongly.", "The crystal's relaxation moved far from the starting structure.", "Through its 6 F, Ca shares corners with 6 Mn. Through its 6 F, Mn shares corners with 6 Ca.", "The crystal lies 6 meV per atom above another structure of this formula, one from the Materials Project in space group R-3. That structure has a formation energy of −3.214 eV per atom and 13.9 Å³ per atom, and is listed with 8 atoms in its primitive cell. On its own mesh of k-points, that structure's gap is 3.9 eV in r²SCAN+U (a full calculation may find another magnetic order, and a gap that differs by about 1 eV).", "The magnetic order is undecided, since the lowest states are too close to rank with confidence.", "The gap depends on the order: in r²SCAN+U and on the same k-points, another state, with a net moment of 3.0 μB per formula unit, has a gap that is 0.08 eV narrower.", "Occupations of the d shells' natural orbitals, out of 1 for each spin, with U = 1.7 eV on Mn: Mn, majority 0.99 × 3, 0.39 × 2 and minority 0.29 × 2, 0.13 × 3."]}, "run_times": {"relaxation_and_ground_state": ["The learned potential PET-OMat, first guess at the structure, which DFT may not use (8 atoms): 9 s on 4 vCPUs (AMD EPYC).", "r²SCAN+U single point, 16 runs: from 4 s (8 atoms, 60 k-points, spin-polarised, light settings) to 14 s (8 atoms, 196 k-points, spin-polarised, light settings) on 4 vCPUs, summing to 2.3 min.", "r²SCAN+U single point, 6 runs (spin-polarised): from 5 s (16 atoms, 98 k-points, light settings) to 17 s (16 atoms, 192 k-points) on 16 vCPUs (AMD EPYC), summing to 49 s.", "r²SCAN+U relaxation, 3 runs (8 atoms, spin-polarised): from 8 s (48 k-points, 2 steps) to 25 s (4×4×4 k-mesh, 7 steps) on 4 vCPUs, summing to 57 s.", "r²SCAN+U relaxation, 2 runs (16 atoms, 48 k-points, spin-polarised): 8 s (2 steps) and 13 s (9 steps) on 16 vCPUs (AMD EPYC).", "r²SCAN+U single point with band energies, 3 runs (16 atoms, 192 k-points, spin-polarised): from 18 s (bands at 15 k-points) to 28 s (bands at 154 k-points) on 16 vCPUs (AMD EPYC), summing to 72 s.", "Together these used 52 vCPU-minutes."]}}